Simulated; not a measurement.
{"film": "amorphous Ga–Zn oxide (Ga:Zn = 5:1)", "defect": "one added H", "method": "Plane-wave PAW DFT in VASP 6.6.1, with the potentials In_d, Ga_d_GW, Zn, O and H, at 450 eV, in a periodic amorphous cell of about 72 metal atoms, made self-consistent at the one k-point (¼, ¼, ¼). Each run begins with a rough one in PBEsol, which in a charged cell gives a BRMIX warning, as it starts from neutral atoms. Every run is a single point at a structure that r²SCAN relaxed in our DFT code, in a cell that a learned potential had quenched. A defect's structure is a minimum from a search about one site. It needn't be the lowest there, nor its charge the stable one. The cell has one defect for about 100 O, and a uniform background cancels any charge. Its O are matched to the perfect film's by the least movement, which also names any vacant site, and a distance from the defect is from the nearest of that site and its H. r²SCAN and LAK are meta-GGAs, and HSE06 is a screened hybrid. A shift is a core electron's binding energy, as XPS sees it, less its element's mean in the perfect cell. An initial-state shift has no hole, and is that of the depth of r²SCAN's 1s level, for the metals too. A shift with the hole comes from the cost in total energy of taking an electron from one atom's O 1s, In 3d, Ga 2p or Zn 2p shell and out of the cell, while the valence electrons relax, without spin, and the atoms and the other core electrons are held. That cost less the 1s level's depth is set against its mean over eight O, or two atoms of that metal, drawn at random from the perfect cell, and the difference is added to the initial-state shift. A defect's cell is aligned with the perfect one on the levels of the half of the atoms that lie furthest from the defect. The atoms described are any hydroxyl's O, the nearest metal to any H on metal and, where electrons are trapped, the nearby metal or pair of metals whose spheres gain most s electrons in r²SCAN. Beside an H, those must also match the metals that hold the electrons in our DFT code. If that leaves no O or no metal, the most changed one is added, which is that within 4 Å whose 1s level the defect moves most, up or down. In, Ga and Zn count as bonded to O within 2.65, 2.35 and 2.5 Å, and to H within 2.45, 2.2 and 2.25, and H to O within 1.3.", "film's_making": "The film is modelled by 8 cubic, periodic and stoichiometric cells of 174 atoms, with no surface and no hydrogen of their own. A learned potential cooled each from a melt, at 10 K/ps from 1,900 to 700 K, at no pressure. r²SCAN relaxed the cells to zero pressure, though a cube keeps a shear stress of about 1 GPa, and aged them: it put a vacancy (neutral, and +2) or a proton at each O, or a hydride beside each metal atom, relaxed, undid that and relaxed again, and kept any form that was over 0.04 eV lower with no O–O or metal–metal bond. A wider search can still find lower ones. A sputtered or ALD film isn't made so, and its structure may differ.", "known_errors": "An initial-state shift can have the wrong sign beside a defect: in our first 450 or so defects, r²SCAN's hole added 0.4 to 1.0 eV at a hydroxyl, and took 0.3 to 1.0 eV from a metal with trapped electrons, 0.2 ± 0.1 from a hydride's metal and 0.1 ± 0.2 from an O beside a vacancy. Beside a charged defect that was alone, with no free carriers, the shifts would be roughly 0.2 eV higher for each positive charge and lower for each negative one, which can be 100% of them, and that isn't added. The few drawn atoms leave the zero of the shifts with a hole unsure by about 0.04 eV, or 8% of a shift of 0.5 eV. In five defects' cells, a cutoff of 600 eV or four k-points moved r²SCAN's shifts by at most 0.01 eV, or 2% of their mean size. Between gases, such shifts were within about 5% of those of PySCF with all electrons, though each metal had only two or three gases. No larger cell was tried, and no second code has repeated a film.", "lab_check": "Against hydroxyls' measured O 1s shifts in eight crystalline hydroxides and oxyhydroxides, r²SCAN's were 14% (0.16 eV) off on average, mostly too small, which passes our bar of 25%. LAK's and HSE06's were 12% off. In amorphous InGaZnO₄, ZnGa₂O₄ and ZnAl₂O₄, seven separations of O 1s from a metal's line, less the same in that metal's own oxide, were 92% (0.23 eV) off in r²SCAN, which misses that bar, though the sources themselves scatter by 0.1 to 0.3 eV. The shifts of metal–metal bonds in GaSe and InSe had the right sign and were 33% too small, but are too few for a test. No shift at a vacancy or a hydride was checked.", "series": "XPS shifts: added H atoms in amorphous Ga–Zn oxide (Ga:Zn = 5:1)", "cell": {"name": "cell 8, site 132", "atoms_with_no_defect": "Ga60 Zn12 O102", "side_Å": 12.8, "film's_density_g/cm³": 5.2}, "charge": "+1", "hydrogen_is": "a hydroxyl", "atoms_within_4_Å_of_the_defect_or_described_below,_by_their_numbers_in_this_cell,_xyz_in_Å": "H 174: 0.00 0.00 0.00; O 130: -0.67 0.09 0.70; O 98: 1.93 1.20 -0.26; Ga 11: -0.05 1.32 1.99; Ga 39: -1.83 -1.40 0.74; O 114: 0.66 -0.39 -2.30; O 167: 1.78 -1.92 0.19; O 112: -0.66 2.24 -1.55; Ga 31: 2.42 -0.15 -1.49; O 96: -0.11 2.83 0.99; O 74: -2.13 -1.87 -1.00; Ga 46: -0.45 0.98 -2.82; Ga 33: 1.01 2.82 -0.67; O 132: -0.79 -2.51 1.73; O 156: 1.59 0.90 2.71; Zn 66: 3.02 0.66 1.31; Zn 67: -2.50 2.26 -0.88; O 81: -3.47 0.54 -0.77; Ga 50: 1.09 -3.06 1.58; Ga 58: 1.54 -3.29 -1.13; O 139: -1.24 1.31 3.37; O 128: -2.04 0.14 -3.34; O 136: -3.47 -1.15 1.48; Ga 10: -3.24 -0.72 -2.22", "atoms": [{"line": "O 1s of atom 130", "is": "a hydroxyl's O", "neighbours_(and_how_many_O_each_metal_has)": "Ga at 1.89 Å (4 O), Ga at 1.89 Å (4 O); H at 0.973 Å", "from_the_defect_Å": 0.97, "in_the_perfect_film": "Ga at 1.81 Å (4 O), Ga at 1.82 Å (4 O), Zn at 2.09 Å (4 O)", "moved_from_there_Å": 0.59, "initial-state_shift_in_r²SCAN_eV": 1.17, "of_which_the_change_from_the_perfect_film_eV": 1.68, "shift_with_the_hole_eV": {"r²SCAN": 1.99, "LAK": 2.1, "HSE06": 2.02}}, {"line": "Ga 2p of atom 39", "is": "the most changed metal within 4 Å", "neighbours": "O at 1.81, 1.82, 1.83 and 1.89 Å; nearest metal Ga at 3.14 Å", "from_the_defect_Å": 2.42, "in_the_perfect_film": "O at 1.81, 1.84, 1.85 and 1.86 Å; nearest metal Ga at 3.09 Å", "moved_from_there_Å": 0.16, "initial-state_shift_in_r²SCAN_eV": 0.1, "of_which_the_change_from_the_perfect_film_eV": 0.54, "shift_with_the_hole_eV": {"r²SCAN": 0.19, "LAK": 0.2, "HSE06": 0.22}}], "other_atoms_within_4_Å": {"columns": "the atom (and its neighbours), its distance from the defect in Å, its initial-state shift in r²SCAN, and the change in that from the perfect film, in eV", "rows": ["O 98 (Ga2Zn) 2.28 -0.12 0.25", "Ga 11 (4 O) 2.38 0.11 0.43", "O 114 (Ga3) 2.43 -0.11 0.19", "O 167 (Ga3) 2.63 -0.03 0.05", "O 112 (Ga2Zn) 2.80 -0.04 0.37", "Ga 31 (5 O) 2.84 -0.03 0.11", "O 96 (Ga3) 3.00 -0.10 0.22", "O 74 (Ga3) 3.01 0.13 0.23", "Ga 46 (4 O) 3.02 -0.25 0.15", "Ga 33 (5 O) 3.07 0.08 0.24", "O 132 (Ga3) 3.15 -0.01 0.03", "O 156 (Ga2Zn) 3.26 0.29 0.03", "Zn 66 (4 O) 3.36 -0.07 0.06", "Zn 67 (4 O) 3.48 0.13 0.44", "O 81 (Ga2Zn) 3.60 -0.13 0.26", "Ga 50 (5 O) 3.61 0.04 0.00", "Ga 58 (5 O) 3.80 0.33 0.01", "O 139 (Ga2Zn) 3.83 0.31 0.35", "O 128 (Ga3) 3.92 0.12 0.08", "O 136 (Ga3) 3.95 0.14 0.31", "Ga 10 (5 O) 4.00 -0.08 0.13"]}, "initial-state_shifts_in_r²SCAN_of_the_cell's_101_O_other_than_a_hydroxyl's": {"mean_change_from_the_perfect_film_of_the_12_within_4_Å_eV": 0.2, "greatest_eV": {"here": 0.89, "at_the_same_sites_in_the_perfect_film": 0.89}, "number_over_+0.8_eV": {"here": 1, "at_the_same_sites_in_the_perfect_film": 2}}, "rough_addition_to_the_shifts_beside_the_defect_if_it_were_alone,_with_no_background_or_free_carriers,_as_a_point_charge_in_the_film's_calculated_static_permittivity_eV": 0.24, "mean_seconds_for_one_hole_on_16_vCPUs,_with_the_last_two_starting_from_r²SCAN's_orbitals": {"the start in PBEsol": 388, "r²SCAN": 474, "LAK": 496, "HSE06": 3660}, "run_times": ["r²SCAN ground state, with core levels and field gradients, in VASP, 2 runs (174 to 175 atoms): 838 to 840 s each on 16 vCPUs (AMD EPYC, Intel Xeon).", "single points with a core hole in r²SCAN, then LAK, then HSE06, in VASP, 2 runs (175 atoms): 4,216 to 5,827 s each on 16 vCPUs (AMD EPYC).", "LAK ground state, with core levels and field gradients, in VASP (175 atoms): 740 s on 16 vCPUs (AMD EPYC).", "HSE06 ground state, with core levels and field gradients, in VASP (175 atoms): 4,426 s on 16 vCPUs (AMD EPYC)."]}